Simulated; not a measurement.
{"step": "CH2C* → CHC* + H*", "face": "ScSi(010)", "about": "Part of a network of reactions for the thermal atomic layer deposition of ScSi on itself. The slab was cut from the crystal at rev-vdW-DF2's lattice (a = 3.975, b = 9.870, c = 3.658 Å), and is 7.6 Å thick, with its lowest 50% of atoms held and Sc and Si outermost. In rev-vdW-DF2 it had the lowest surface energy of 26 endings of 9 low-index faces that aren't polar, each in its smallest cell, at chemical potentials midway between those of the film's equilibria with its two neighbouring solids. In rev-vdW-DF2's tests of this slab with Cl, CO and an adatom, a finer k-mesh than the energies' moved an energy of adsorption by up to 0.01 eV (0.6%), a wider cell (where the site was the same) by 0.007 eV (0.3%), and more held layers by 0.02 eV (1.1%), where the percentages are of those energies' mean size. Its low work function can bring the program's warning of density in the vacuum, but 7.5 Å more vacuum moved the energies of HN(CH₃)₂, CH₃ and Br by at most 0.001 eV (0.1% of their binding).", "method": "Plane-wave PAW DFT in our DFT code. rev-vdW-DF2 made the structures and vibrations, from starts that learned potentials proposed, and r²SCAN+rVV10, optB88-vdW and RPBE are single points on those structures. optB88-vdW is close kin to rev-vdW-DF2, so their agreement shows little, and RPBE has no dispersion, so it binds large fragments too weakly. A star marks what is adsorbed. Each fragment is alone in its cell on a clean face, where a film that grows is crowded and rough. Energies are electronic, with no zero-point energy unless they say so. The slab is Sc32Si32, with its lowest 32 atoms held, in a cell of 1.16 nm² by 22.5 Å, with a dipole correction. Its k-mesh is 2×2 shifted for structures and 3×3 for energies, which are extrapolated from a Gaussian smearing of 0.2 eV. Each energy had a search for lower electronic states. rev-vdW-DF2's also tested for a magnet, and the other methods have spin only where it found one. Wavenumbers are with the slab held still, so by the reduced mass the stretch of a bond to one of its atoms is too low, by up to about half where that atom is much the lighter. Reactants and products are each at their lowest found, and apart, from runs that aren't among those timed here. Atoms count as bonded within 1.22 times the sum of their covalent radii plus 0.1 Å, and hollows of different stacking aren't told apart.", "search": "The learned potential PET-MAD began 18 scans and 40 guesses with the bonds half made, and refined the lowest, which it also tried at 24 other places. Another learned potential climbed from 32 copies of the lowest tops. DFT tried 4 of the lowest paths, and a lower one may exist. Moves between sites and conformers are taken to be faster than the step. One calculator jumped between all these structures, which is the likely cause of any warning on its trajectory's energy.", "known_errors": ["Against 15 barriers of small molecules on Ru, Rh, Ir and NiAl, derived from measurements (three are those of functionals that match molecular beams, one of them RPBE), the mean absolute error was 0.41 eV (46% of the mean size) in rev-vdW-DF2, 0.50 (55%) in r²SCAN+rVV10, 0.35 (39%) in optB88-vdW and 0.16 (18%) in RPBE. On average rev-vdW-DF2 put the 7 from the gas 0.56 eV (77%) too low, the 5 splittings on the surface 0.29 eV (31%) too low and the 3 recombinations 0.28 eV (22%) too high. In rev-vdW-DF2, 29 differences between them of over 0.2 eV (0.87 on average) were 58% off, and 86% had the right sign. So rev-vdW-DF2 missed our pass mark (0.2 eV and 25%, with differences under 50% off and 85% right in sign). RPBE met it. Trends between faces are barely tested. No measured case had a halogen, a precursor or a large ligand, or was on Mo or a silicide.", "A random 162 steps were searched again on PET-MAD alone, about three times as hard and from another seed. In rev-vdW-DF2 its top was over 0.1 eV lower (about 14% of a typical barrier) in 24, and that much higher in 11. Only 10 of the lower ones were converged saddles that lead to the products, and those were at most 0.5 eV lower.", "As a test of the program alone, VASP made r²SCAN+rVV10 single points on the same structures for 1099 steps of smaller fragments without spin. Its barriers differed from our DFT code's by a mean 0.004 eV (0.6% of their mean size), and by at most 0.03."], "outcome": "The top is a saddle that was converged on DFT's forces, with a negative curvature along its mode. DFT relaxations from its two sides gave the structures before and after it. Those could stop at 0.05 eV/Å, so either may be a shelf and no true minimum.", "top_above_the_reactants_eV": {"rev-vdW-DF2": 0.89, "r²SCAN+rVV10": 0.98, "optB88-vdW": 0.89, "RPBE": 0.96, "range": "0.09 eV, 10% of their mean size (0.09 eV without RPBE)"}, "reaction_energy_eV": {"rev-vdW-DF2": 0.16, "r²SCAN+rVV10": 0.18, "optB88-vdW": 0.1, "RPBE": 0.14, "range": "0.08 eV, 55% of their mean size (0.08 eV without RPBE)", "signs": "agree"}, "rates": {"about": "By transition-state theory, at kT/h over the highest in free energy of the top and the two sides, with no tunnelling, diffusion or count of equivalent paths. Where two fragments meet, a constant is per site, and is to be multiplied by both coverages. The adsorbate's atoms vibrate harmonically on a rigid slab, with imaginary modes and those under 50 cm⁻¹ raised to that, which understates the entropy of what is loosely bound.", "°C": [200, 300, 400], "forward": {"rev-vdW-DF2_zero_point_change_to_the_top_eV": -0.14, "rev-vdW-DF2_prefactor_over_the_top_at_300_°C_per_s": "6.5e+12", "log10_rate_constant_per_s": {"rev-vdW-DF2": [4.7, 6.2, 7.2], "r²SCAN+rVV10": [3.8, 5.4, 6.5], "optB88-vdW": [4.7, 6.2, 7.2], "RPBE": [4.0, 5.6, 6.7], "range": [0.9, 0.8, 0.7], "range_without_RPBE": [0.9, 0.8, 0.7]}}, "backward": {"rev-vdW-DF2_zero_point_change_to_the_top_eV": 0.0, "rev-vdW-DF2_prefactor_over_the_top_at_300_°C_per_s": "5.2e+12", "log10_rate_constant_per_s": {"rev-vdW-DF2": [4.9, 6.3, 7.2], "r²SCAN+rVV10": [4.2, 5.7, 6.7], "optB88-vdW": [4.2, 5.7, 6.8], "RPBE": [4.0, 5.5, 6.6], "range": [0.9, 0.8, 0.6], "range_without_RPBE": [0.7, 0.6, 0.5]}}}, "in_rev-vdW-DF2": {"apart": {"CH2C*": "C to 3 Sc and 1 Si; C to 2 Sc; H to 1 Sc", "CHC*": "C to 3 Sc and 1 Si; C to 2 Sc", "H*": "H to 2 Sc"}, "along_the_path": {"before": {"eV_against_the_top_on_the_structures_mesh": -0.89, "parting_C2–H4_Å": 1.14, "bonded": "C to 3 Sc and 1 Si; C to 2 Sc; H to 1 Sc"}, "top": {"eV_against_the_top_on_the_structures_mesh": 0.0, "parting_C2–H4_Å": 1.83, "bonded": "C to 3 Sc and 1 Si; C to 1 Sc; H to 2 Sc"}, "after": {"eV_against_the_top_on_the_structures_mesh": -0.21, "parting_C2–H4_Å": 2.81, "bonded": "C to 2 Sc and 1 Si; C to 2 Sc; H to 2 Sc and 1 Si"}}, "at_the_top": {"bonds_to_the_slab_Å": {"C1–Si(s)": [1.95], "C1–Sc(s)": [2.22, 2.55, 2.64], "C2–Sc(s)": [2.32], "H4–Sc(s)": [2.01, 2.13]}, "own_bonds_Å": {"C1–C2": 1.41, "C2–H3": 1.11}, "bader_charge_e": -2.25, "bader_charges_e": {"C1": -1.35, "C2": -0.51, "H3": -0.0, "H4": -0.39}, "work_function_eV": {"clean": 2.93, "with_it": 3.17}, "d_band_centre_of_the_bonded_atoms_when_clean_eV": 1.38, "largest_move_of_a_slab_atom_Å": 0.49, "wavenumbers_cm-1": "686i 153 297 359 373 464 781 853 1046 1092 1195 2890", "structure_Å": "C1 0.00 0.00 0.99; C2 0.15 -1.24 1.63; H3 0.06 -1.26 2.73; H4 -1.35 -2.16 1.11; Si(s) 0.03 -0.44 -0.91; Sc(s) -0.17 2.02 0.09; Sc(s) 2.45 -0.50 0.16; Sc(s) -2.37 -0.53 0.19; Sc(s) 0.19 -3.01 0.13"}}, "run_times": ["a search for a fragment's poses with the learned potential PET-MAD (68 atoms): 117 s on 16 vCPUs (AMD EPYC).", "a search for a step's saddles with the learned potential PET-MAD (68 atoms): 509 s on 16 vCPUs (Intel Xeon).", "rev-vdW-DF2 search for a saddle and its ends in our DFT code, with the learned potential PET-MAD choosing the steps, 2 runs (68 atoms): 254 to 893 s each on 16 vCPUs (AMD EPYC, Intel Xeon).", "rev-vdW-DF2 relaxation of a slab in our DFT code (64 atoms): 66 s on 16 vCPUs (Intel Xeon).", "rev-vdW-DF2 single point on a slab in our DFT code, with a search for lower electronic states, 3 runs (64 to 68 atoms): 38 to 316 s each on 16 vCPUs (AMD EPYC, Intel Xeon).", "r²SCAN+rVV10 single point on a slab in our DFT code, with a search for lower electronic states, 2 runs (64 to 68 atoms): 103 to 267 s each on 16 vCPUs (AMD EPYC, Intel Xeon).", "optB88-vdW single point on a slab in our DFT code, with a search for lower electronic states, 2 runs (64 to 68 atoms): 46 to 47 s each on 16 vCPUs (AMD EPYC).", "RPBE single point on a slab in our DFT code, with a search for lower electronic states, 2 runs (64 to 68 atoms): 60 to 120 s each on 16 vCPUs (Intel Xeon).", "searches for saddles and their ends with a learned potential, and not DFT (68 atoms): 20 s on one shared H100.", "rev-vdW-DF2 force constants of an adsorbate by finite differences in our DFT code (68 atoms): 525 s on 16 vCPUs (Intel Xeon)."]}